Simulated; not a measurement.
{"formula": "RuSbS", "space_group": "P2_1/c", "property": "point defect", "of": {"defect": "Se on S's site"}, "method": {"name": "HSE06 supercell at one k-point, with the atoms held where r²SCAN left them after a search in PBEsol, and corrected for its size", "program": "VASP 6.6.1, with our DFT code for the band gap and the permittivities, and pydefect 0.10.1 for the correction"}, "notes": ["Charges from +2 to −2 were calculated, in a supercell of 72 atoms whose images lie 11.7 Å apart. There, at one mean-value k-point, away from Γ, VASP relaxed 15 defect structures with PBEsol, and then, with r²SCAN, the best at each charge that the defect held. A relaxation stops, often at its first step in the second functional, once it is predicted to gain under 4 meV more in the first or 8 meV in the second, and that gain is counted. One that runs out of steps may have up to 50 meV left. The size correction (after Kumagai and Oba) uses a static permittivity of 26 to 28 by axis.", "VASP then ran HSE06 on three of the defect's structures and on the perfect cell, with the atoms held. Those are the states that were stable in r²SCAN or might become so, and the hybrid hasn't tested any other charge. The valence-band top is the perfect cell's highest level, moved by r²SCAN's step from its k-point to the true top, and the gap of 1.5 eV is HSE06's by our DFT code. These values leave out spin–orbit coupling, which hardly changes the ground state's gap.", "An electron that might trap itself beside it wasn't sought. Only the nearest neighbours are listed, so longer bonds may be left out."], "caution": "Some of these results are doubtful; see the notes after them.", "values": {"host_band_gap_eV": 1.54, "stable_charges": [0, -2], "further_charges_may_be_stable": true, "transition_levels": [{"charges": "0/-2", "above_valence_band_eV": 1.5, "below_conduction_band_eV": 0.05}]}, "structure": {"cell": {"a": 6.221, "b": 6.158, "c": 6.232, "beta": 111.59}, "sites": [["Ru", "4e", 0.204, 0.0124, 0.1974], ["Sb", "4e", 0.3506, 0.6287, 0.1291], ["S", "4e", 0.1471, 0.1321, 0.8204]], "relaxed_in": "r²SCAN", "starting_structure": "a calculated one from the Materials Project"}, "ground_state": {"method": "r²SCAN", "program": "our DFT code", "energy_above_hull_meV_per_atom": 0, "magnetic_order": "none"}, "repeats": [{"of": "the study of a defect in HSE06", "report": ["Our DFT code repeated one HSE06 run for each charge that counts, on the structure that was picked from VASP's runs, with its own PAW files. Counting from the valence-band top, it has (0/−2) at 1.50 eV (1.50 eV). VASP's values are in brackets. The gap, the step from the supercell's k-point to the true valence-band top and the permittivity weren't repeated. Our DFT code's orbitals weren't examined, so VASP's runs decide which states count.", "VASP finds no donor level, and the states that our DFT code repeated give none."], "run_times": {"this_calculation": ["Our DFT code, HSE06 single point, 4 runs (72 atoms, 1 k-point): from 2.0 min to 6.7 min (spin-polarised, charged cell) on 16 vCPUs (Intel Xeon), summing to 15 min.", "pydefect, finite-size charge corrections, 2 runs: 2 s each on 4 vCPUs (AMD EPYC).", "Our DFT code, r²SCAN single point with band energies (12 atoms, 96 k-points, bands at 26 k-points): 31 s on 4 vCPUs (Intel Xeon).", "Together these used 3.9 vCPU-hours."]}}], "notes_on_the_results": {"notes": ["As the Fermi level rises through the gap, the defect's charge goes from 0 to −2. (0/−2) lies 1.50 eV above the valence-band top and 0.05 eV below the conduction-band bottom. It takes more than one electron at once, but there the charge −1 lies 0.03 eV higher, so near that a negative U isn't shown. No positive state was found to be stable in the gap.", "Counting from the valence-band top, the study from r²SCAN's energies, in the same gap, has no level in the gap.", "At a charge of 0, it has 3 Ru at 2.41 to 2.44 Å and 1 Sb at 2.65 Å, where S had 3 Ru at 2.32 to 2.39 Å and 1 Sb at 2.59 Å. At a charge of −2, it has 3 Ru at 2.49 Å and 1 Sb at 2.63 Å, where S had 3 Ru at 2.32 to 2.39 Å and 1 Sb at 2.59 Å.", "At a charge of −1, HSE06 leaves a force of 1.1 eV/Å, net of any in the perfect cell, on an atom of a localised state that misses being stable by 0.03 eV, so that state might gain up to some tenths of an eV by relaxing.", "That near the conduction-band bottom, and at so high a charge, (0/−2) may not lie in the gap at all, given the error of the correction for the cell's size.", "The remaining notes are on the crystal's structure and ground state.", "Without spin–orbit coupling, a narrow gap in r²SCAN of a compound of Sb, Te, Hg or Tl can be too wide as well as too narrow."], "on_the_method": {"known_error": "This sort of defect wasn't checked systematically, but donors' levels deeper than 0.1 eV were 0.3 eV from measured ones on average, and anion vacancies' 0.5 eV."}}, "run_times": {"this_property": ["Our DFT code, r²SCAN single point (12 atoms, 40 k-points): 8 s on 4 vCPUs (Intel Xeon).", "Our DFT code, HSE06 single point with band energies (12 atoms, 72 k-points, bands at 6 k-points): 2.6 min on 16 vCPUs (Intel Xeon).", "Our DFT code, r²SCAN single point with band energies (12 atoms, 96 k-points, bands at 4 k-points): 9 s on 4 vCPUs (Intel Xeon).", "Our DFT code, r²SCAN DFPT Γ-point phonons, permittivity and Born charges with their ground state (12 atoms, 5×5×5 k-mesh, further k-points of its own for the field's response): 84 s on 16 vCPUs (AMD EPYC).", "pydefect, finite-size charge corrections, 16 runs: 2 to 3 s each on 4 vCPUs (AMD EPYC), summing to 40 s.", "Its runs, timed or not, include those on the perfect crystal, and the semilocal search for the defect's structures."]}}